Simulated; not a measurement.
{"formula": "IrCuZn3", "space_group": "C2/m", "property": "orbital make-up of the electronic states", "method": {"name": "r²SCAN, with Löwdin's projections of the states", "program": "our DFT code", "known_error": "In our tests on 61 crystals, our DFT code and VASP agreed within 0.05 eV on a centre and 1 point on a share nine times in ten, but another choice of orbitals often changes a share by 10 to 60% of itself, and typically moves a centre by 0.1 eV, or by 0.3 for an early metal's d and 0.7 for a metal's p."}, "notes": ["Our DFT code projects the states on free atoms' orbitals, made orthogonal by Löwdin's method, and our own script averages over energy, so counts and shares are approximate.", "A shell's centre is the mean energy of the middle 80% of its filled states, over all its element's atoms, and its marks are the means around their 10% and 90% points. Its count includes its share of the bonds, so a formally empty shell has one too.", "In our tests against measurement (in arXiv:1505.05245 and arXiv:2007.11150), r²SCAN put the d states of Zn and Cd 1.6 to 3.2 eV too high.", "Energies are from the Fermi level, and states are counted down to −12 eV, or −17 for Zn 3d. A shell may have gaps between its marks, so its centre is a mean and needn't be a level. Weight in a distant band can pull a mark far out, and the centre too.", "Densities of states are of both spins, and are converged to about 5%, except beside narrow peaks and in dips. Those at the Fermi level are averaged over about 0.1 eV, so beside a steep edge they take in its tail.", "These states are calculated without spin–orbit coupling, which would split Ir 5d."], "caution": "Some of these results are doubtful; see the notes after them.", "structure": {"cell": {"a": 12.38, "b": 4.249, "c": 5.155, "beta": 101.02}, "sites": [["Ir", "4i", 0.1896, 0, 0.1355], ["Cu", "4i", 0.4033, 0, 0.5801], ["Zn", "4i", 0.0024, 0, 0.7503], ["Zn", "4i", 0.205, 0, 0.6387], ["Zn", "4i", 0.3948, 0, 0.0835]], "relaxed_in": "r²SCAN", "starting_structure": "a calculated one from the Alexandria database"}, "values": {"filled_shells": {"Ir 5d": {"electrons_per_atom": 8.6, "centre_eV": -2.8, "lower_mark_eV": -6.0, "upper_mark_eV": -1.2}, "Cu 3d": {"electrons_per_atom": 9.8, "centre_eV": -3.39, "lower_mark_eV": -4.5, "upper_mark_eV": -2.5}, "Zn 3d": {"electrons_per_atom": 10.0, "centre_eV": -7.67, "lower_mark_eV": -8.3, "upper_mark_eV": -6.9}}, "states_at_the_fermi_level_per_eV_per_atom": 0.22, "mean_states_per_eV_per_atom_in_ranges_from_the_fermi_level": {"−1.5 to 0 eV": 0.36, "−0.3 to 0 eV": 0.21, "0 to 0.3 eV": 0.27, "0 to 1.5 eV": 0.3}, "shares_at_the_fermi_level_percent": {"Ir 5d": 33, "Cu 3d": 5, "Zn 3d": 2, "the rest": 60}, "states_at_the_fermi_level_per_eV_per_atom_of_its_element": {"Ir 5d": 0.37, "Cu 3d": 0.058, "Zn 3d": 0.008}}, "ground_state": {"method": "r²SCAN", "program": "our DFT code", "energy_above_hull_meV_per_atom": 69, "magnetic_order": "none"}, "notes_on_the_results": {"notes": ["Within 1.5 eV of the Fermi level the density of states, per eV and atom and averaged over about 0.1 eV, is highest (0.68) at the lower end of that range. Within 1.5 eV of the Fermi level it is lowest (0.20) at −0.25 eV.", "The rest of the states lies in shells that aren't named, such as most elements' outer s, or in no orbital, as between the atoms. At the Fermi level it is so large that the named shells are a poor description. Most metals' empty p shells aren't projected on, so their neighbours' counts and shares take in part of that weight."]}, "run_times": {"this_property": ["Our DFT code, r²SCAN single point with density of states (10 atoms, 567 k-points, 3,328-point k-mesh for the density of states): 93 s on 16 vCPUs (Intel Xeon)."]}}